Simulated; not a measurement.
{"formula": "Zn5Al4", "space_group": "I4/mmm", "property": "electric field gradients and quadrupole couplings", "method": {"name": "r²SCAN", "program": "dft", "known_error": "In our tests on 74 crystals, 83 quadrupole couplings of various elements lay typically 10% from the measured ones, and within 25% four times in five, though small ones can be far off."}, "notes": ["The gradients are for atoms at rest. Vzz is the tensor's principal value of largest size. A coupling is the size of eQVzz/h, for the isotope's tabulated quadrupole moment Q (Stone, IAEA, INDC(NDS)-0833, 2021). A site's number counts its element's sites in the structure's order."], "caution": "Some of these results are doubtful; see the notes after them.", "structure": {"cell": {"a": 8.369, "c": 3.92}, "sites": [["Zn", "2a", 0, 0, 0], ["Zn", "8i", 0.335, 0, 0], ["Al", "8h", 0.3331, 0.3331, 0]], "relaxed_in": "r²SCAN", "starting_structure": "a calculated one from the Alexandria database"}, "values": {"sites": {"Zn1": {"Vzz_1e21_V_per_m2": -1.1, "asymmetry": 0.0, "isotope": "67Zn", "quadrupole_coupling_size_MHz": 3.25, "highest_NQR_line_MHz": 0.974}, "Zn2": {"Vzz_1e21_V_per_m2": 0.57, "asymmetry": 0.64, "isotope": "67Zn", "quadrupole_coupling_size_MHz": 1.68, "highest_NQR_line_MHz": 0.473}, "Al": {"Vzz_1e21_V_per_m2": -0.37, "asymmetry": 0.01, "Vzz_axis": "at right angles to c", "isotope": "27Al", "quadrupole_coupling_size_MHz": 1.33, "highest_NQR_line_MHz": 0.399}}}, "ground_state": {"method": "r²SCAN", "program": "dft", "energy_above_hull_meV_per_atom": 47, "magnetic_order": "none"}, "notes_on_the_results": {"notes": ["Among the atoms of Al, Vzz lies along 2 different directions.", "By Löwdin's projections, Al's p orbital along the axis of Vzz holds 0.87 electrons, and the two across it 0.95 each on average. These counts move charge from anions to cations, so they compare only between sites with like neighbours, and to about 0.03 electron. In our tests an imbalance of under 0.2 electron followed the gradient poorly.", "At Zn1 and Zn2, a coarser mesh of k-points may change the gradient by up to a quarter, or by 0.04 × 10²¹ V/m² where it is small.", "The remaining notes are on the crystal's structure and ground state.", "Another structure of this formula, one from Alexandria in space group I4/mmm too but with its atoms arranged differently, lies 7 meV per atom below the crystal."]}, "run_times": {"this_property": ["r²SCAN single point with electric field gradients (9 atoms, 3,000 k-points): 13 s on 16 vCPUs (AMD EPYC).", "r²SCAN single point with electric field gradients (9 atoms, 1,440 k-points): 30 s on 4 vCPUs (Intel Xeon).", "r²SCAN single point (9 atoms, 648 k-points): 13 s on 4 vCPUs (AMD EPYC).", "Together these used 6.3 vCPU-minutes."]}}